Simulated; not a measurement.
{"formula": "Tl3La2CeS6", "space_group": "C2/m", "property": "Bader charges", "method": {"name": "r²SCAN+rVV10, with Bader's analysis of the density", "program": "our DFT code", "known_error": "In our tests on over 100 crystals, our DFT code's and VASP's mean charges of an element differed by 0.01 e in the median, and by about 0.3 e at most, in perchlorates, where our DFT code's match a calculation with all the electrons."}, "notes": ["A Bader charge is not an oxidation state: in a salt it's usually smaller, and in an alloy it also counts how the atoms share the space.", "Our own script averages the atoms' charges, and gives any maximum of the density on a bond between two like atoms of a non-metal or metalloid to those atoms.", "The values leave out spin–orbit coupling.", "The remaining notes are on the crystal's structure and ground state.", "r²SCAN leaves the 4f electron of trivalent Ce at the Fermi level, which can make an insulator a metal. A partly filled 4f shell has several states in r²SCAN, and a calculation can end in one that is up to 0.1 eV per atom above the lowest.", "r²SCAN+rVV10 can choose the wrong magnetic order, or give one to a crystal that really has none."], "caution": "The crystal's structure or ground state is in some doubt; see the notes after the results.", "values": {"mean_charges_e": {"Tl": 0.6, "La": 1.91, "Ce": 1.87, "S": -1.24}, "mean_basin_volumes_Å3": {"Tl": 31.3, "La": 21.3, "Ce": 20.6, "S": 31.0}}, "structure": {"cell": {"a": 7.336, "b": 12.706, "c": 7.76, "beta": 108.37}, "sites": [["Tl", "2a", 0, 0, 0], ["Tl", "4g", 0, 0.3334, 0], ["La", "4h", 0, 0.1667, 0.5], ["Ce", "2d", 0, 0.5, 0.5], ["S", "4i", 0.2393, 0, 0.7084], ["S", "8j", 0.2342, 0.3349, 0.7074]], "relaxed_in": "r²SCAN+rVV10", "starting_structure": "a calculated one from the Alexandria database"}, "ground_state": {"method": "r²SCAN+rVV10", "program": "our DFT code", "energy_above_hull_meV_per_atom": 6, "magnetic_order": "ferromagnetic", "kind_of_order_is_decided_in_this_method": false}, "notes_on_the_results": {"notes": ["The remaining notes are on the crystal's structure and ground state.", "The magnetic order is undecided, since the states that were compared may fill their orbitals differently.", "Beside the open 4f shell of trivalent Ce, the gap in r²SCAN+rVV10 usually opens at the 4f levels, and one of this size was typically a third of HSE06's in our tests."]}, "run_times": {"this_property": ["Our DFT code, r²SCAN+rVV10 single point with Bader charges (12 atoms, 5×5×5 k-mesh, spin-polarised): 64 s on 16 vCPUs (Intel Xeon)."]}}